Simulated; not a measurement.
{"formula": "V2Ru", "space_group": "P-3m1", "property": "relaxed structure and formation energy", "method": {"name": "r²SCAN", "program": "dft", "known_error": "On alloys and other crystals with few anions or none in our tests, it missed measured formation enthalpies by 0.05 eV per atom and volumes by 1.5% on average. Its competing phases and elements may have used any of our builds. Put on one zero, their energies agreed within 0.13 meV per atom in nine of ten, but about one magnetic run in fifty ended in another state."}, "notes": ["A learned potential took the relaxation's first steps, and DFT finished it. No distortion of lower symmetry was looked for, except any that an order of spins or orbitals brings, so the crystal may be unstable against one.", "The hull is built from a list of measured and predicted phases of these elements, in the same method. Most of those were relaxed by a learned potential and then loosely by DFT, which in a few left the potential's cell as it was.", "In our tests the cohesive energies of 22 transition metals missed by 0.4 eV per atom on average, and a compound carries its elements' errors in proportion.", "The states at the Fermi level are averaged over about 0.1 eV.", "A label such as V1 counts that element's sites, in the structure's order.", "The formation energy is relative to bcc V and hcp Ru."], "structure": {"cell": {"a": 4.21, "c": 5.155}, "sites": [["V", "1a", 0, 0, 0], ["V", "1b", 0, 0, 0.5], ["V", "2d", "1/3", "2/3", 0.1604], ["Ru", "2d", "1/3", "2/3", 0.6666]], "relaxed_in": "r²SCAN", "before_relaxation": {"source": "a calculated one from the Alexandria database", "space_group": "P-3m1", "cell": {"a": 4.235, "c": 5.204}, "sites": [["V", "1a", 0, 0, 0], ["V", "1b", 0, 0, 0.5], ["V", "2d", "1/3", "2/3", 0.1602], ["Ru", "2d", "1/3", "2/3", 0.6672]]}}, "values": {"formation_energy_eV_per_atom": -0.366, "energy_above_hull_meV_per_atom": 8, "cohesive_energy_eV_per_atom": 5.58, "band_gap_eV": 0.0, "states_at_fermi_level_per_eV_per_atom": 0.47, "unenhanced_sommerfeld_coefficient_mJ_per_K2_per_mol_of_atoms": 1.11, "density_g_per_cm3": 8.52, "volume_Å3_per_atom": 13.19, "magnetic_order": "none", "dimensions_of_bonding": 3, "is_polar": false, "nearest_neighbours_Å": {"V–Ru": 2.55, "V–V": 2.57}, "neighbours": {"V1": "8 V (6 at 2.57 and 2 at 2.58 Å) and 6 Ru at 2.98 Å", "V2": "8 V (2 at 2.58 and 6 at 3.00 Å) and 6 Ru at 2.58 Å", "V3": "5 Ru (1 at 2.55, 3 at 2.59 and 1 at 2.61 Å) and 9 V (3 at 2.57, 3 at 2.94 and 3 at 3.00 Å)", "Ru": "11 V (8 at 2.55 to 2.61 and 3 at 2.98 Å) and 3 Ru at 2.98 Å"}, "lowest_mixture_of_other_formulas": [{"formula": "V11Ru5", "space_group": "C2/m", "share_of_atoms": 0.667, "formation_energy_eV_per_atom": -0.363, "structure_is_from": "our own calculations"}, {"formula": "V5Ru3", "space_group": "Cmmm", "share_of_atoms": 0.333, "formation_energy_eV_per_atom": -0.367, "structure_is_from": "Alexandria"}], "energy_above_that_mixture_meV_per_atom": -2}, "notes_on_the_results": {"notes": ["The crystal lies 8 meV per atom above another structure of this formula, one from OQMD in space group I4/mmm. That structure has a formation energy of −0.374 eV per atom and 13.2 Å³ per atom, and is listed with 3 atoms in its primitive cell. On its own mesh of k-points, that structure's gap is zero in r²SCAN.", "No lower state came from starting with parallel or opposed spins."]}, "run_times": {"relaxation_and_ground_state": ["The learned potential PET-OMat, first guess at the structure, which DFT may not use (6 atoms): 13 s on 4 vCPUs (AMD EPYC).", "r²SCAN single point, 14 runs: from 7 s (6 atoms, 525 k-points, light settings) to 27 s (6 atoms, 525 k-points, spin-polarised, light settings) on 4 vCPUs (Intel Xeon), summing to 3.3 min.", "r²SCAN single point, 2 runs (12 atoms, 288 k-points, spin-polarised, light settings): 8 to 18 s each on 16 vCPUs.", "r²SCAN relaxation (6 atoms, 525 k-points, 5 steps): 11 s on 4 vCPUs (Intel Xeon).", "r²SCAN single point with band energies (6 atoms, 800 k-points, bands at 330 k-points): 18 s on 4 vCPUs (Intel Xeon).", "Together these used 23 vCPU-minutes."]}}